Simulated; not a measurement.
{"formula": "Y4NiRu2", "space_group": "R-3m", "property": "relaxed structure and formation energy", "method": {"name": "r²SCAN", "program": "dft", "known_error": "On alloys and other crystals with few anions or none in our tests, it missed measured formation enthalpies by 0.05 eV per atom and volumes by 1.5% on average. Its competing phases and elements may have used any of our builds. Put on one zero, their energies agreed within 0.13 meV per atom in nine of ten, but about one magnetic run in fifty ended in another state."}, "notes": ["A learned potential took the relaxation's first steps, and DFT finished it. No distortion of lower symmetry was looked for, except any that an order of spins or orbitals brings, so the crystal may be unstable against one.", "The hull is built from a list of measured and predicted phases of these elements, in the same method. Most of those were relaxed by a learned potential and then loosely by DFT, which in a few left the potential's cell as it was.", "In our tests the cohesive energies of 22 transition metals missed by 0.4 eV per atom on average, and a compound carries its elements' errors in proportion.", "The states at the Fermi level are averaged over about 0.1 eV.", "A label such as Y1 counts that element's sites, in the structure's order.", "The formation energy is relative to hcp Y (ferromagnetic in r²SCAN, unlike the real metal; the moments lower that metal by about 40 meV per Y atom), ferromagnetic fcc Ni and hcp Ru.", "Our list of phases has no other structure of this formula, so none was compared."], "values": {"formation_energy_eV_per_atom": -0.289, "energy_above_hull_meV_per_atom": 55, "cohesive_energy_eV_per_atom": 5.11, "band_gap_eV": 0.0, "states_at_fermi_level_per_eV_per_atom": 0.47, "unenhanced_sommerfeld_coefficient_mJ_per_K2_per_mol_of_atoms": 1.12, "density_g_per_cm3": 6.66, "volume_Å3_per_atom": 21.97, "magnetic_order": "none", "dimensions_of_bonding": 3, "is_polar": false, "nearest_neighbours_Å": {"Y–Ru": 2.89, "Y–Ni": 2.93}, "neighbours": {"Y1": "1 Ni at 2.94 Å, 4 Ru (3 at 2.95 and 1 at 2.97 Å) and 6 Y (3 at 3.36 and 3 at 3.37 Å)", "Y2": "4 Ru (3 at 2.89 and 1 at 2.90 Å), 3 Ni at 2.93 Å and 6 Y (3 at 3.37 and 3 at 3.41 Å)", "Ni": "8 Y (6 at 2.93 and 2 at 2.94 Å) and 6 Ru at 3.34 Å", "Ru": "8 Y at 2.89 to 2.97 Å and 3 Ni at 3.34 Å"}, "lowest_mixture_of_other_formulas": [{"formula": "Y3Ru2", "space_group": "I4/mmm", "share_of_atoms": 0.714, "formation_energy_eV_per_atom": -0.331, "structure_is_by_analogy": true}, {"formula": "YNi", "space_group": "Pnma", "share_of_atoms": 0.286, "formation_energy_eV_per_atom": -0.374, "structure_is_from": "the Materials Project"}], "energy_above_that_mixture_meV_per_atom": 55}, "structure": {"cell": {"a": 4.769, "c": 23.425}, "sites": [["Y", "6c", 0, 0, 0.1256], ["Y", "6c", 0, 0, 0.3761], ["Ni", "3a", 0, 0, 0], ["Ru", "6c", 0, 0, 0.2525]], "relaxed_in": "r²SCAN", "before_relaxation": {"source": "a calculated one from the Alexandria database", "space_group": "R-3m", "cell": {"a": 4.807, "c": 23.569}, "sites": [["Y", "6c", 0, 0, 0.1258], ["Y", "6c", 0, 0, 0.3762], ["Ni", "3a", 0, 0, 0], ["Ru", "6c", 0, 0, 0.2523]]}}, "notes_on_the_results": {"notes": ["No lower state came from starting with parallel or opposed spins."]}, "run_times": {"relaxation_and_ground_state": ["The learned potential PET-OMat, first guess at the structure, which DFT may not use (7 atoms): 8 s on 4 vCPUs (AMD EPYC).", "r²SCAN single point, 8 runs: from 8 s (7 atoms, 242 k-points, light settings) to 18 s (14 atoms, 121 k-points, spin-polarised, light settings) on 4 vCPUs (AMD EPYC), summing to 1.7 min.", "r²SCAN single point, 2 runs (14 atoms, 128 k-points, spin-polarised, light settings): 17 to 19 s each on 16 vCPUs (AMD EPYC).", "r²SCAN relaxation (7 atoms, 256 k-points, 5 steps): 16 s on 4 vCPUs (AMD EPYC).", "r²SCAN single point with band energies (7 atoms, 256 k-points, bands at 154 k-points): 11 s on 4 vCPUs (AMD EPYC).", "Together these used 19 vCPU-minutes."]}}